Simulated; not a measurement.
{"formula": "Sr3Pb(CO3)4", "space_group": "R32", "property": "refractive index and optical absorption", "method": {"name": "r²SCAN with spin–orbit coupling, by independent particles, with the shift that would give HSE06's gap without the coupling, and without excitons, local fields or phonons", "program": "dft", "known_error": "In our tests it missed 15 measured gaps of compounds of Tl, Pb or Bi by 0.4 eV on average, mostly too low, and eight refractive indices were 4% too high."}, "notes": ["Each transition is smeared by 0.1 eV, which limits how well an onset is placed.", "Local fields, which are strong in a molecule or a molecular ion, would lower the index most along its bonds, and can halve the birefringence, though they hardly changed a carbonate's.", "The remaining notes are on the crystal's structure and ground state.", "The gap in r²SCAN is typically 20 to 30% too narrow, by our tests.", "With spin–orbit coupling a gap in r²SCAN is usually too narrow, so it needn't be nearer the real one than the gap without."], "values": {"refractive_index_at_long_wavelengths": 1.68, "electronic_permittivity": 2.83, "refractive_index_at_589_nm": 1.71, "refractive_index_at_589_nm_by_polarisation": {"across c": 1.76, "along c": 1.59}, "birefringence_at_long_wavelengths": 0.155, "birefringence_at_589_nm": 0.166, "abbe_number": 37, "onset_of_direct_absorption_at_1_per_μm_eV": 4.79, "onset_above_band_gap_eV": 0.04, "onset_of_direct_absorption_at_10_per_μm_eV": 4.89, "direct_absorption_at_589_nm_per_μm": 0, "efficiency_of_an_ideal_solar_cell_0.5_μm_thick_by_direct_absorption_percent": 0.0}, "structure": {"cell": {"a": 10.486, "c": 9.296}, "sites": [["Sr", "9d", 0.5193, 0, 0], ["Pb", "3a", 0, 0, 0], ["C", "3b", 0, 0, 0.5], ["C", "9e", 0.4793, 0, 0.5], ["O", "9e", 0.6013, 0, 0.5], ["O", "9e", 0.8774, 0, 0.5], ["O", "18f", 0.0225, 0.2105, 0.8336]], "relaxed_in": "r²SCAN", "starting_structure": "a calculated one from the Alexandria database"}, "ground_state": {"method": "r²SCAN", "program": "dft", "energy_above_hull_meV_per_atom": 59, "magnetic_order": "none"}, "notes_on_the_results": {"notes": ["Every transition is moved up by 1.01 eV, which without the coupling would make the least direct gap 5.77 eV, as in HSE06. The coupling narrows r²SCAN's least direct gap by 0.98 eV, to 3.77 eV, which the shift makes 4.79 eV. It narrows r²SCAN's band gap by 0.90 eV, and the same change turns the 5.65 eV in HSE06 into 4.75 eV.", "Up to 12 eV, the mean ε₂, smoothed by 0.1 eV, has 5 peaks, of which the lowest in energy and the most prominent are 1.1 at 5.0 eV, 1.8 at 6.2 eV, 1.9 at 6.9 eV and 4.5 at 8.7 eV.", "Without the coupling, by the same functional and shift, absorption would reach 1 per μm at 5.77 eV, which is 0.12 eV above its band gap of 5.65 eV; the index at 589 nm would be 1.69; the Abbe number would be 43.2; a film's efficiency would be 0.0%."]}, "run_times": {"this_property": ["r²SCAN single point, 2 runs (20 atoms): 16 s (54 k-points) and 39 s (144 k-points) on 4 vCPUs (Intel Xeon).", "HSE06 single point with band energies (20 atoms, 3×3×3 k-mesh, bands at 5 k-points): 42 s on 16 vCPUs (Intel Xeon).", "r²SCAN+SOC single point with band energies (20 atoms, 54 k-points, with a search for the band edges over many further k-points): 23 s on 16 vCPUs (Intel Xeon).", "r²SCAN+SOC single point with independent-particle optics (20 atoms, 54 k-points, 3,456-point k-mesh for the optics, 288 bands): 26 min on 16 vCPUs (Intel Xeon).", "r²SCAN single point with independent-particle optics (20 atoms, 54 k-points, 3,456-point k-mesh for the optics, 144 bands): 69 s on 16 vCPUs (AMD EPYC).", "r²SCAN single point with independent-particle optics (20 atoms, 4×4×4 k-mesh, 144 bands, k·p interpolation between the k-points): 79 s on 4 vCPUs (Intel Xeon).", "Together these used 7.8 vCPU-hours."]}}